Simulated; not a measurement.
{"formula": "SrCO3", "space_group": "Pmmn", "property": "orbital make-up of the electronic states", "method": {"name": "r²SCAN, with Löwdin's projections of the states", "program": "our DFT code", "known_error": "In our tests on 61 crystals, our DFT code and VASP agreed within 0.05 eV on a centre and 1 point on a share nine times in ten, but another choice of orbitals often changes a share by 10 to 60% of itself, and typically moves a centre by 0.1 eV, or by 0.3 for an early metal's d and 0.7 for a metal's p."}, "notes": ["Our DFT code projects the states on free atoms' orbitals, made orthogonal by Löwdin's method, and our own script averages over energy, so counts and shares are approximate.", "A shell's centre is the mean energy of the middle 80% of its filled states, over all its element's atoms, and its marks are the means around their 10% and 90% points. Its count includes its share of the bonds, so a formally empty shell has one too.", "What a shell has below the lowest energy that is counted, as in the 2s bands of N, O and F, is left out, so its count can be short.", "Energies are from the valence-band top, and states are counted down to −12 eV. A shell may have gaps between its marks, so its centre is a mean and needn't be a level. Weight in a distant band can pull a mark far out, and the centre too.", "The shares of the highest filled and the lowest empty state are means over any states that are degenerate with them. Those within 0.3 eV can differ, since a flatter band nearby can outweigh that state.", "The rest of the states lies in shells that aren't named, such as most elements' outer s, or in no orbital, as between the atoms. Most metals' empty p shells aren't projected on, so their neighbours' counts and shares take in part of that weight.", "The empty d shell of Sr is projected on for the shares, and not for the counts.", "The d shell of Sr is wide enough to take in part of the neighbours' states, so its weight in the filled states can be too high.", "The remaining notes are on the crystal's structure and ground state.", "The gap in r²SCAN is typically 20 to 30% too narrow, by our tests."], "values": {"filled_shells": {"C 2p": {"electrons_per_atom": 1.4, "centre_eV": -6.16, "lower_mark_eV": -6.8, "upper_mark_eV": -5.4}, "O 2p": {"electrons_per_atom": 4.9, "centre_eV": -3.22, "lower_mark_eV": -7.1, "upper_mark_eV": -0.8}}, "shares_within_0.3_eV_of_the_valence_band_top_percent": {"O 2p": 98, "Sr 4d": 1, "the rest": 1}, "shares_within_0.3_eV_of_the_conduction_band_bottom_percent": {"C 2p": 40, "Sr 4d": 27, "O 2p": 26, "the rest": 8}, "shares_of_the_highest_filled_state_percent": {"O 2p": 99}, "shares_of_the_lowest_empty_state_percent": {"C 2p": 40, "Sr 4d": 29, "O 2p": 23, "the rest": 7}}, "structure": {"origin_choice": 2, "cell": {"a": 5.014, "b": 5.212, "c": 4.449}, "sites": [["Sr", "2a", 0.25, 0.25, 0.1191], ["C", "2b", 0.25, 0.75, 0.4941], ["O", "2b", 0.25, 0.75, 0.2034], ["O", "4e", 0.25, 0.5356, 0.6361]], "relaxed_in": "r²SCAN", "starting_structure": "a calculated one from the Open Quantum Materials Database"}, "ground_state": {"method": "r²SCAN", "program": "our DFT code", "energy_above_hull_meV_per_atom": 91, "magnetic_order": "none"}, "notes_on_the_results": {"notes": ["The remaining notes are on the crystal's structure and ground state.", "The crystal lies 91 meV per atom above another structure of this formula, a measured one (COD 9008198) in space group Pnma."]}, "run_times": {"this_property": ["Our DFT code, r²SCAN single point with density of states, 2 runs (10 atoms, 150 k-points, 1,573-point k-mesh for the density of states): 8 to 9 s each on 16 vCPUs (AMD EPYC).", "Of these, the runs added for the analysis of the shells (methods run: r²SCAN) used 2.1 vCPU-minutes.", "Of these, the runs added for the analysis of the band edges (methods run: r²SCAN) used 2.4 vCPU-minutes.", "A calculation may also rest on runs that weren't added for it."]}}